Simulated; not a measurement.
{"material": "amorphous SiO₂/largely crystalline HfO₂ with an oxide layer of 50% Ge and 50% Y", "family": "dipole layers between amorphous silica and largely crystalline hafnia", "design": {"dopant": "Y", "codopant": "Ge", "share": 50}, "added_cations_1e14_per_cm2": {"Ge": 3.63, "Y": 3.63}, "method": "Learned potentials made this structure. NEP89 quenched the two films, and PET-MAD relaxed them, and then, with every mass set to 25 u, melted the middle of the stack at 5000 K, held it at 3200 K for 4.5 ps, cooled it to 1400 K in 9 ps and then to 100 K, and relaxed it. r²SCAN at 500 eV (PAW, Γ point, dipole correction) then relaxed it for up to 12 steps, towards 0.12 eV/Å. Atoms tagged 0 stayed where the potentials put them, and those tagged 2 moved as one body. The undoped stacks' and crystalline oxides' values were calculated beforehand in the DFT code, with the same PAW files. A threshold shift is the vacuum step of a blank, which is the same stack with a layer of HfO₂, less this stack's.", "check_against_measurements": "This method missed its check: for six elements, differences between mean shifts were 0.32 V off, where 0.25 was allowed and predicting no change gives 0.44. That supports a large change's direction, and not its size. The other quantities are unchecked. No measured shift was compared for Ge. Measured with Y alone, in other stacks: −0.14 V for 0.1 nm of its oxide, and −0.22 V for 0.7 nm (Zheng et al., IEEE Transactions on Electron Devices, 2022).", "limits": "There is no silicon channel, gate metal or fixed charge, and the layer was put at the interface by hand. The potentials have no explicit long-range electrostatics. PET-MAD's energies favour large dipoles more than r²SCAN's do, so it probably exaggerates differences between layers. The slab's free faces can set its gap. The melt's height is fixed by an assumed volume for each oxide, which the added thickness mostly repeats.", "note": "This is one small glass. Its step scatters from glass to glass by 0.6 to 1.2 V, depending on the layer, so only the mean of many is a prediction. A state's shares are as the DFT code divides it among the atoms, and another division would give other shares.", "zero_of_the_shifts": "The blank only adds HfO₂ to HfO₂, which should shift nothing, yet its vacuum step lies 0.26 ± 0.05 V from that of the stack with no layer, for an unknown cause. So the zero of these shifts is unsure by about that much, and those from the blank were mostly more negative than the measured ones. This layer's mean shift is negative from the blank and positive from the stack with no layer, so the calculation doesn't show which way it moves a threshold.", "threshold_shift_of_all_cells_V": {"mean": -0.162, "standard_error": 0.073, "cells": 127, "mean_from_the_stack_with_no_layer": 0.098}, "r2SCAN": {"vacuum_step_hafnia_less_silica_eV": -1.057, "slab_gap_eV": 4.419, "highest_filled_state_shares": {"Si": 0.02, "O": 0.94, "Hf": 0.02, "Y": 0.01, "Ge": 0.0}, "lowest_empty_state_shares": {"Si": 0.0, "O": 0.38, "Hf": 0.61, "Y": 0.0, "Ge": 0.0}, "threshold_shift_V": -0.347, "largest_force_left_eV_per_angstrom": 0.117, "dopants": {"Ge": {"effective_coordination_number": 4.01, "oxygen_bond_angstrom": 1.757, "share_of_its_oxygens_on_Si": 0.13, "share_of_its_oxygens_on_Hf": 0.53}, "Y": {"effective_coordination_number": 5.09, "oxygen_bond_angstrom": 2.266, "share_of_its_oxygens_on_Si": 0.31, "share_of_its_oxygens_on_Hf": 0.5}}, "Si_O_Si_bridges": 44, "oxygens_on_one_Si": 8, "O_O_bonds": 0}, "structure_from_the_learned_potentials": {"cell_angstrom": [10.5, 10.5, 29.0], "elements": "Si O Si O O Si Si O Si O O O O Si O Si O O O O Si O Si O O Si Si Si O O O O Si O O Si O O O Si O O O Si O Si O O O O O O O Si Si O O O O O O O Si Si Si O Si O O Si O O O Hf O O O Hf Hf O Hf O O O O O O O O O O Hf O O O Hf O O O Hf O O O O O Hf O O O Hf O Hf O Hf Hf O Hf O O O O O Hf Hf O Hf Hf O O O Hf O Hf Hf O O Hf O O O Hf O Hf Hf Y O Y O O O Ge Y O Ge O O O Ge Y O Ge O O O O O", "tags": "0000110001101111111110100001111010101101010011010100110011100000000011001221112122121221222111111121221122212212212212111222111122122112212221111111111111111111111111", "positions_angstrom": [[4.75, 7.036, 8.707], [2.42, 5.132, 5.961], [0.911, 1.338, 6.226], [9.968, 1.146, 5.457], [8.376, 0.216, 12.012], [7.263, 5.577, 9.34], [4.015, 5.354, 6.339], [6.361, 6.863, 8.917], [9.177, 10.267, 5.89], [10.132, 7.505, 9.736], [5.836, 0.486, 11.99], [8.077, 5.046, 8.06], [2.912, 4.798, 13.29], [4.319, 0.638, 11.29], [6.386, 4.453, 10.112], [0.672, 7.904, 12.627], [2.96, 4.755, 10.555], [10.143, 6.663, 12.181], [4.609, 0.954, 9.682], [1.888, 8.906, 9.649], [1.793, 4.902, 9.41], [4.184, 5.686, 7.948], [2.973, 8.418, 10.767], [8.884, 2.545, 8.172], [4.571, 6.675, 5.551], [6.017, 2.934, 6.314], [1.333, 4.062, 6.555], [7.188, 1.111, 11.354], [2.113, 7.633, 11.92], [4.94, 3.786, 12.098], [3.733, 9.638, 11.416], [9.097, 10.41, 7.53], [0.691, 1.658, 14.058], [2.568, 8.235, 5.57], [3.426, 1.622, 12.124], [8.727, 3.839, 7.199], [0.071, 9.311, 12.045], [7.149, 1.065, 9.73], [7.56, 3.459, 6.109], [9.89, 6.177, 10.643], [10.188, 4.301, 6.562], [7.364, 2.649, 11.818], [1.618, 2.688, 5.72], [0.97, 7.788, 8.923], [1.828, 6.416, 8.846], [9.974, 0.267, 11.589], [4.386, 8.223, 7.647], [0.188, 1.372, 12.521], [6.209, 0.022, 7.566], [9.946, 0.685, 9.996], [0.701, 8.116, 7.388], [10.209, 9.089, 5.37], [0.32, 4.91, 10.188], [3.786, 4.973, 11.968], [6.171, 10.5, 5.936], [0.667, 1.459, 7.826], [8.334, 5.939, 10.478], [4.713, 6.343, 12.176], [4.036, 7.432, 10.069], [5.818, 1.536, 5.475], [7.659, 10.104, 5.36], [1.819, 3.884, 8.076], [4.148, 8.184, 6.024], [5.887, 1.155, 8.676], [1.2, 8.951, 6.084], [4.926, 4.071, 5.922], [9.696, 1.158, 8.416], [5.078, 9.391, 5.435], [10.187, 1.129, 15.229], [6.502, 3.999, 11.681], [1.77, 10.483, 6.096], [5.759, 2.565, 7.885], [3.839, 5.089, 18.57], [4.08, 2.448, 23.216], [0.08, 9.451, 21.627], [6.422, 4.336, 20.017], [8.188, 2.134, 19.02], [2.605, 7.743, 17.978], [6.746, 7.698, 22.113], [1.284, 9.321, 17.586], [4.082, 5.946, 23.214], [2.937, 0.698, 23.637], [1.25, 3.154, 14.263], [5.379, 7.696, 23.585], [8.107, 6.077, 16.55], [0.082, 5.95, 21.627], [5.33, 9.45, 21.629], [7.605, 0.89, 16.098], [0.127, 4.197, 23.582], [7.856, 2.448, 21.824], [7.858, 5.948, 21.822], [2.765, 3.372, 18.133], [3.853, 9.695, 18.154], [8.277, 8.601, 16.059], [3.107, 1.455, 16.829], [5.268, 6.01, 19.595], [3.206, 4.105, 16.21], [9.677, 4.27, 18.286], [8.186, 4.198, 23.635], [0.24, 5.853, 19.358], [5.327, 2.449, 21.628], [2.938, 7.699, 23.636], [3.415, 6.899, 16.368], [1.202, 7.759, 19.857], [0.077, 2.447, 21.624], [9.332, 2.447, 23.212], [2.936, 4.198, 23.64], [3.945, 7.635, 19.554], [5.378, 4.197, 23.584], [9.334, 9.447, 23.215], [9.968, 0.64, 17.996], [9.331, 5.947, 23.212], [0.13, 0.699, 23.584], [7.874, 0.367, 18.062], [1.495, 4.198, 22.111], [2.608, 9.449, 21.825], [1.104, 0.708, 16.581], [5.33, 5.947, 21.628], [6.552, 7.679, 19.999], [8.758, 9.255, 18.995], [4.941, 9.985, 15.502], [8.188, 0.7, 23.639], [4.082, 9.448, 23.214], [6.745, 0.698, 22.114], [5.958, 6.563, 17.793], [0.174, 9.54, 19.381], [7.75, 7.637, 17.886], [10.186, 5.217, 15.48], [2.605, 2.449, 21.826], [2.609, 5.947, 21.825], [5.884, 2.515, 19.355], [5.378, 0.7, 23.586], [1.494, 0.697, 22.11], [4.822, 5.372, 16.578], [7.028, 7.723, 13.679], [7.857, 9.448, 21.831], [1.497, 7.698, 22.111], [0.982, 0.775, 20.0], [8.188, 7.695, 23.639], [0.129, 7.699, 23.583], [6.744, 4.198, 22.111], [1.004, 2.5, 17.617], [5.304, 9.253, 19.534], [10.255, 2.395, 19.245], [6.888, 9.822, 14.75], [6.399, 0.554, 19.966], [8.999, 7.003, 14.735], [0.642, 7.639, 14.216], [5.534, 2.304, 14.863], [5.95, 3.694, 17.354], [9.042, 4.595, 16.674], [3.491, 2.529, 14.082], [6.477, 9.3, 17.916], [4.443, 0.316, 16.918], [1.312, 6.191, 17.737], [1.263, 4.0, 19.814], [1.995, 0.764, 14.596], [6.659, 2.502, 16.145], [1.774, 5.409, 15.083], [5.791, 1.283, 17.612], [6.049, 6.322, 13.323], [3.946, 2.382, 19.277], [9.086, 6.741, 19.029], [7.166, 5.103, 12.678], [8.184, 3.362, 15.83], [5.521, 5.614, 14.802]]}, "structure_after_r2SCAN": {"cell_angstrom": [10.5, 10.5, 29.0], "elements": "Si O Si O O Si Si O Si O O O O Si O Si O O O O Si O Si O O Si Si Si O O O O Si O O Si O O O Si O O O Si O Si O O O O O O O Si Si O O O O O O O Si Si Si O Si O O Si O O O Hf O O O Hf Hf O Hf O O O O O O O O O O Hf O O O Hf O O O Hf O O O O O Hf O O O Hf O Hf O Hf Hf O Hf O O O O O Hf Hf O Hf Hf O O O Hf O Hf Hf O O Hf O O O Hf O Hf Hf Y O Y O O O Ge Y O Ge O O O Ge Y O Ge O O O O O", "tags": "0000110001101111111110100001111010101101010011010100110011100000000011001221112122121221222111111121221122212212212212111222111122122112212221111111111111111111111111", "positions_angstrom": [[4.75, 7.036, 8.707], [2.42, 5.132, 5.961], [0.911, 1.338, 6.226], [9.968, 1.146, 5.457], [8.219, 0.082, 11.939], [7.256, 5.571, 9.332], [4.015, 5.354, 6.339], [6.361, 6.863, 8.917], [9.177, 10.267, 5.89], [10.115, 7.509, 9.708], [5.723, 0.531, 12.002], [8.077, 5.046, 8.06], [2.765, 4.611, 13.182], [4.22, 0.649, 11.233], [6.412, 4.403, 10.059], [0.616, 7.94, 12.602], [2.901, 4.672, 10.492], [10.134, 6.667, 12.147], [4.585, 0.927, 9.641], [1.878, 8.912, 9.645], [1.739, 4.886, 9.393], [4.184, 5.686, 7.948], [2.954, 8.412, 10.768], [8.884, 2.545, 8.172], [4.571, 6.675, 5.551], [6.017, 2.934, 6.314], [1.333, 4.062, 6.555], [7.098, 1.101, 11.354], [2.065, 7.663, 11.922], [4.892, 3.698, 11.96], [3.732, 9.62, 11.416], [9.097, 10.41, 7.53], [0.258, 1.669, 13.867], [2.568, 8.235, 5.57], [3.227, 1.62, 11.954], [8.727, 3.839, 7.199], [-0.011, 9.323, 12.004], [7.114, 1.076, 9.74], [7.56, 3.459, 6.109], [9.857, 6.186, 10.614], [10.188, 4.301, 6.562], [7.341, 2.619, 11.831], [1.618, 2.688, 5.72], [0.97, 7.788, 8.923], [1.812, 6.409, 8.858], [9.81, 0.208, 11.503], [4.386, 8.223, 7.647], [-0.133, 1.47, 12.309], [6.209, 0.022, 7.566], [9.865, 0.594, 9.933], [0.701, 8.116, 7.388], [10.209, 9.089, 5.37], [0.258, 4.907, 10.148], [3.7, 4.827, 11.909], [6.171, 10.5, 5.936], [0.667, 1.459, 7.826], [8.298, 5.976, 10.48], [4.545, 6.237, 12.091], [4.018, 7.443, 10.053], [5.818, 1.536, 5.475], [7.659, 10.104, 5.36], [1.819, 3.884, 8.076], [4.148, 8.184, 6.024], [5.887, 1.155, 8.676], [1.2, 8.951, 6.084], [4.926, 4.071, 5.922], [9.696, 1.158, 8.416], [5.078, 9.391, 5.435], [9.731, 1.082, 14.976], [6.455, 3.954, 11.632], [1.77, 10.483, 6.096], [5.759, 2.565, 7.885], [3.349, 4.969, 18.257], [3.536, 2.303, 22.865], [-0.464, 9.307, 21.276], [5.916, 4.196, 19.681], [7.703, 1.986, 18.631], [2.125, 7.606, 17.633], [6.202, 7.553, 21.762], [0.781, 9.154, 17.246], [3.539, 5.802, 22.864], [2.393, 0.554, 23.287], [0.845, 3.135, 14.129], [4.835, 7.552, 23.234], [7.783, 6.116, 16.219], [-0.462, 5.805, 21.276], [4.787, 9.306, 21.278], [7.181, 0.868, 15.741], [-0.416, 4.053, 23.231], [7.312, 2.303, 21.473], [7.315, 5.804, 21.471], [2.286, 3.257, 17.831], [3.37, 9.545, 17.739], [7.886, 8.694, 15.875], [2.674, 1.323, 16.44], [4.78, 5.872, 19.262], [2.803, 3.95, 15.937], [9.23, 4.15, 17.863], [7.643, 4.054, 23.284], [-0.248, 5.714, 19.0], [4.784, 2.305, 21.278], [2.395, 7.554, 23.286], [2.989, 6.74, 16.054], [0.714, 7.607, 19.501], [-0.467, 2.302, 21.274], [8.788, 2.302, 22.861], [2.392, 4.054, 23.289], [3.459, 7.508, 19.184], [4.834, 4.052, 23.234], [8.791, 9.303, 22.865], [9.494, 0.482, 17.663], [8.788, 5.802, 22.862], [-0.414, 0.555, 23.233], [7.4, 0.203, 17.667], [0.951, 4.054, 21.76], [2.065, 9.304, 21.474], [0.656, 0.551, 16.291], [4.787, 5.803, 21.277], [6.038, 7.57, 19.652], [8.248, 9.137, 18.717], [4.522, 9.939, 15.083], [7.645, 0.556, 23.289], [3.538, 9.304, 22.863], [6.201, 0.554, 21.763], [5.551, 6.373, 17.486], [-0.333, 9.386, 19.05], [7.275, 7.53, 17.618], [9.771, 5.221, 15.072], [2.062, 2.304, 21.476], [2.066, 5.803, 21.474], [5.431, 2.368, 18.997], [4.835, 0.555, 23.236], [0.951, 0.553, 21.759], [4.397, 5.238, 16.269], [6.831, 7.746, 13.433], [7.313, 9.304, 21.48], [0.953, 7.554, 21.76], [0.477, 0.623, 19.653], [7.644, 7.551, 23.288], [-0.414, 7.555, 23.232], [6.201, 4.054, 21.76], [0.559, 2.327, 17.32], [4.788, 9.139, 19.18], [9.752, 2.248, 18.89], [6.477, 9.834, 14.354], [5.897, 0.411, 19.625], [8.789, 7.179, 14.568], [0.5, 7.713, 14.186], [5.143, 2.293, 14.547], [5.561, 3.571, 17.061], [8.633, 4.571, 16.252], [3.066, 2.37, 13.994], [5.967, 9.166, 17.569], [4.013, 0.185, 16.545], [0.828, 6.048, 17.363], [0.753, 3.863, 19.478], [1.514, 0.673, 14.303], [6.28, 2.466, 15.806], [1.39, 5.311, 14.828], [5.333, 1.136, 17.27], [5.905, 6.293, 13.187], [3.486, 2.244, 18.903], [8.596, 6.608, 18.762], [7.065, 5.093, 12.612], [7.739, 3.381, 15.401], [5.342, 5.622, 14.655]]}, "run_times": ["melt and quench of 2 cells with the learned potential PET-MAD, 64 runs (166 atoms): 2,985 to 5,822 s each on 4 vCPUs (AMD EPYC, Intel Xeon).", "r²SCAN relaxation, 128 runs (166 atoms): 103 to 894 s each on 16 vCPUs (AMD EPYC, Intel Xeon).", "HSE06 single point, 4 runs (166 atoms): 470 to 863 s each on 16 vCPUs (AMD EPYC, Intel Xeon)."]}